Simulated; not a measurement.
{"formula": "Sm3TaO7", "space_group": "C222_1", "property": "infrared spectrum", "method": {"name": "r²SCAN, from the harmonic vibrations at Γ and the Born charges", "program": "our DFT code", "known_error": "In our tests of r²SCAN on 200 measured infrared and Raman lines of 41 crystals, half of the frequencies were within 1.6% and nine in ten within 7%, soft ones worst, but no intensity was compared with a measurement; none of those tests used our PAW files with 4f in the core."}, "notes": ["By symmetry, the optical modes are 14A, seen in Raman spectra alone; and 18B1 + 15B2 + 16B3, seen in both Raman and infrared spectra.", "Only a few kinds of bond are examined in naming a mode's motion, so it may also stretch others.", "The lines are at their harmonic, transverse frequencies. Stability away from Γ wasn't calculated. Intensities are areas, averaged over directions and for a mole of the formula as it's written. A relative one has the largest as 100, and is null where symmetry forbids the line. Brackets give the direction of the field that is absorbed. Only the main shares of the kinetic energy are given.", "The values leave out spin–orbit coupling.", "The remaining notes are on the crystal's structure and ground state.", "Sm is calculated as trivalent, with its 4f electrons held in the core, so their moment and levels are left out. Its PAW file is pslibrary's, regenerated with an added f projector that was set by agreement with VASP.", "Sm's empty 4f level may really lie below the conduction band, and narrow the gap.", "The gap in r²SCAN is usually too narrow, unless a real 4f level lies inside it.", "With spin–orbit coupling a gap in r²SCAN is usually too narrow, so it needn't be nearer the real one than the gap without.", "The ground state's values with spin–orbit coupling are our DFT code's without it, plus the changes that VASP finds in r²SCAN, since our DFT code can't add it with our PAW files that hold 4f electrons in the core."], "caution": "Some of these results are doubtful; see the notes after them.", "structure": {"cell": {"a": 7.666, "b": 10.71, "c": 7.57}, "sites": [["Sm", "4a", 0.0338, 0, 0], ["Sm", "8c", 0.2325, 0.2687, 0.7588], ["Ta", "4a", 0.5016, 0, 0], ["O", "4b", 0, 0.1294, 0.25], ["O", "4b", 0, 0.5619, 0.25], ["O", "4b", 0, 0.8624, 0.25], ["O", "8c", 0.1758, 0.3733, 0.0412], ["O", "8c", 0.2013, 0.3787, 0.477]], "relaxed_in": "r²SCAN", "starting_structure": "a measured one from the Crystallography Open Database"}, "values": {"infrared_active_lines": 49, "strongest_line_cm-1": 289, "its_intensity_km_per_mol": 1522, "total_intensity_km_per_mol": 12143, "highest_polar_longitudinal_frequency_cm-1": 862, "lines": [{"frequency_cm-1": 75, "symmetry": "B1 (∥ c)", "relative_intensity": 0, "raman_active": true, "kinetic_energy": "Sm 68%, O 19%"}, {"frequency_cm-1": 79, "symmetry": "A", "relative_intensity": null, "raman_active": true, "kinetic_energy": "Sm 91%"}, {"frequency_cm-1": 81, "symmetry": "B3 (∥ a)", "relative_intensity": 0, "raman_active": true, "kinetic_energy": "Sm 88%"}, {"frequency_cm-1": 83, "symmetry": "B2 (∥ b)", "relative_intensity": 0, "raman_active": true, "kinetic_energy": "Sm 66%, Ta 24%"}, {"frequency_cm-1": 89, "symmetry": "B1 (∥ c)", "relative_intensity": 4, "raman_active": true, "kinetic_energy": "Ta 50%, Sm 37%"}, {"frequency_cm-1": 93, "symmetry": "A", "relative_intensity": null, "raman_active": true, "kinetic_energy": "Sm 79%, Ta 18%"}, {"frequency_cm-1": 98, "symmetry": "B1 (∥ c)", "relative_intensity": 0, "raman_active": true, "kinetic_energy": "Sm 88%"}, {"frequency_cm-1": 124, "symmetry": "B3 (∥ a)", "relative_intensity": 11, "raman_active": true, "kinetic_energy": "Sm 84%"}, {"frequency_cm-1": 124, "symmetry": "B2 (∥ b)", "relative_intensity": 11, "raman_active": true, "kinetic_energy": "O 62%, Sm 35%"}, {"frequency_cm-1": 126, "symmetry": "B1 (∥ c)", "relative_intensity": 0, "raman_active": true, "kinetic_energy": "Sm 86%"}, {"frequency_cm-1": 132, "symmetry": "B1 (∥ c)", "relative_intensity": 0, "raman_active": true, "kinetic_energy": "Sm 76%, O 20%"}, {"frequency_cm-1": 132, "symmetry": "A", "relative_intensity": null, "raman_active": true, "kinetic_energy": "Sm 98%"}, {"frequency_cm-1": 141, "symmetry": "B1 (∥ c)", "relative_intensity": 0, "raman_active": true, "kinetic_energy": "Sm 46%, Ta 32%, O 22%"}, {"frequency_cm-1": 149, "symmetry": "A", "relative_intensity": null, "raman_active": true, "kinetic_energy": "Ta 55%, O 23%, Sm 21%"}, {"frequency_cm-1": 159, "symmetry": "B3 (∥ a)", "relative_intensity": 30, "raman_active": true, "kinetic_energy": "Sm 45%, Ta 28%, O 27%"}, {"frequency_cm-1": 161, "symmetry": "B1 (∥ c)", "relative_intensity": 4, "raman_active": true, "kinetic_energy": "Ta 45%, O 41%"}, {"frequency_cm-1": 169, "symmetry": "B2 (∥ b)", "relative_intensity": 12, "raman_active": true, "kinetic_energy": "Sm 88%"}, {"frequency_cm-1": 182, "symmetry": "B2 (∥ b)", "relative_intensity": 0, "raman_active": true, "kinetic_energy": "Sm 78%, O 20%"}, {"frequency_cm-1": 182, "symmetry": "B3 (∥ a)", "relative_intensity": 0, "raman_active": true, "kinetic_energy": "Sm 95%"}, {"frequency_cm-1": 183, "symmetry": "A", "relative_intensity": null, "raman_active": true, "kinetic_energy": "Sm 92%"}, {"frequency_cm-1": 193, "symmetry": "B2 (∥ b)", "relative_intensity": 11, "raman_active": true, "kinetic_energy": "Sm 61%, Ta 22%, O 17%"}, {"frequency_cm-1": 203, "symmetry": "B2 (∥ b)", "relative_intensity": 7, "raman_active": true, "kinetic_energy": "Ta 73%, O 18%"}, {"frequency_cm-1": 233, "symmetry": "B2 (∥ b)", "relative_intensity": 0, "raman_active": true, "kinetic_energy": "Sm 78%"}, {"frequency_cm-1": 236, "symmetry": "B1 (∥ c)", "relative_intensity": 50, "raman_active": true, "kinetic_energy": "O 94%"}, {"frequency_cm-1": 247, "symmetry": "B1 (∥ c)", "relative_intensity": 86, "raman_active": true, "kinetic_energy": "O 91%"}, {"frequency_cm-1": 258, "symmetry": "B3 (∥ a)", "relative_intensity": 11, "raman_active": true, "kinetic_energy": "O 88%"}, {"frequency_cm-1": 274, "symmetry": "A", "relative_intensity": null, "raman_active": true, "kinetic_energy": "O 92%"}, {"frequency_cm-1": 279, "symmetry": "B2 (∥ b)", "relative_intensity": 24, "raman_active": true, "kinetic_energy": "O 93%"}, {"frequency_cm-1": 283, "symmetry": "B1 (∥ c)", "relative_intensity": 45, "raman_active": true, "kinetic_energy": "O 96%"}, {"frequency_cm-1": 289, "symmetry": "B2 (∥ b)", "relative_intensity": 100, "raman_active": true, "kinetic_energy": "O 87%"}, {"frequency_cm-1": 294, "symmetry": "A", "relative_intensity": null, "raman_active": true, "kinetic_energy": "O 86%"}, {"frequency_cm-1": 294, "symmetry": "B1 (∥ c)", "relative_intensity": 3, "raman_active": true, "kinetic_energy": "O 95%"}, {"frequency_cm-1": 309, "symmetry": "A", "relative_intensity": null, "raman_active": true, "kinetic_energy": "O 90%"}, {"frequency_cm-1": 312, "symmetry": "B3 (∥ a)", "relative_intensity": 20, "raman_active": true, "kinetic_energy": "O 87%"}, {"frequency_cm-1": 319, "symmetry": "B3 (∥ a)", "relative_intensity": 83, "raman_active": true, "kinetic_energy": "O 86%"}, {"frequency_cm-1": 330, "symmetry": "A", "relative_intensity": null, "raman_active": true, "kinetic_energy": "O 92%"}, {"frequency_cm-1": 339, "symmetry": "B3 (∥ a)", "relative_intensity": 56, "raman_active": true, "kinetic_energy": "O 94%"}, {"frequency_cm-1": 346, "symmetry": "B1 (∥ c)", "relative_intensity": 8, "raman_active": true, "kinetic_energy": "O 95%"}, {"frequency_cm-1": 358, "symmetry": "B2 (∥ b)", "relative_intensity": 48, "raman_active": true, "kinetic_energy": "O 68%, Ta 29%"}, {"frequency_cm-1": 368, "symmetry": "B3 (∥ a)", "relative_intensity": 2, "raman_active": true, "kinetic_energy": "O 99%"}, {"frequency_cm-1": 377, "symmetry": "B2 (∥ b)", "relative_intensity": 2, "raman_active": true, "kinetic_energy": "O 98%"}, {"frequency_cm-1": 388, "symmetry": "B3 (∥ a)", "relative_intensity": 0, "raman_active": true, "kinetic_energy": "O 99%"}, {"frequency_cm-1": 394, "symmetry": "B1 (∥ c)", "relative_intensity": 0, "raman_active": true, "kinetic_energy": "O 97%"}, {"frequency_cm-1": 399, "symmetry": "B2 (∥ b)", "relative_intensity": 13, "raman_active": true, "kinetic_energy": "O 96%"}, {"frequency_cm-1": 413, "symmetry": "A", "relative_intensity": null, "raman_active": true, "kinetic_energy": "O 99%"}, {"frequency_cm-1": 419, "symmetry": "B3 (∥ a)", "relative_intensity": 14, "raman_active": true, "kinetic_energy": "O 93%"}, {"frequency_cm-1": 436, "symmetry": "A", "relative_intensity": null, "raman_active": true, "kinetic_energy": "O 100%"}, {"frequency_cm-1": 448, "symmetry": "B1 (∥ c)", "relative_intensity": 10, "raman_active": true, "kinetic_energy": "O 98%"}, {"frequency_cm-1": 461, "symmetry": "B2 (∥ b)", "relative_intensity": 4, "raman_active": true, "kinetic_energy": "O 98%"}, {"frequency_cm-1": 472, "symmetry": "B1 (∥ c)", "relative_intensity": 8, "raman_active": true, "kinetic_energy": "O 99%"}, {"frequency_cm-1": 484, "symmetry": "B3 (∥ a)", "relative_intensity": 9, "raman_active": true, "kinetic_energy": "O 99%"}, {"frequency_cm-1": 498, "symmetry": "B3 (∥ a)", "relative_intensity": 5, "raman_active": true, "kinetic_energy": "O 98%"}, {"frequency_cm-1": 501, "symmetry": "B1 (∥ c)", "relative_intensity": 11, "raman_active": true, "kinetic_energy": "O 98%"}, {"frequency_cm-1": 528, "symmetry": "A", "relative_intensity": null, "raman_active": true, "kinetic_energy": "O 99%"}, {"frequency_cm-1": 540, "symmetry": "A", "relative_intensity": null, "raman_active": true, "kinetic_energy": "O 99%"}, {"frequency_cm-1": 555, "symmetry": "B2 (∥ b)", "relative_intensity": 14, "raman_active": true, "kinetic_energy": "O 97%"}, {"frequency_cm-1": 587, "symmetry": "B3 (∥ a)", "relative_intensity": 16, "raman_active": true, "kinetic_energy": "O 99%"}, {"frequency_cm-1": 630, "symmetry": "B2 (∥ b)", "relative_intensity": 28, "raman_active": true, "kinetic_energy": "O 98%", "motion": "stretches Ta–O"}, {"frequency_cm-1": 633, "symmetry": "B1 (∥ c)", "relative_intensity": 26, "raman_active": true, "kinetic_energy": "O 99%", "motion": "stretches Ta–O"}, {"frequency_cm-1": 650, "symmetry": "B3 (∥ a)", "relative_intensity": 9, "raman_active": true, "kinetic_energy": "O 99%", "motion": "stretches Ta–O"}, {"frequency_cm-1": 687, "symmetry": "B1 (∥ c)", "relative_intensity": 0, "raman_active": true, "kinetic_energy": "O 99%", "motion": "stretches Ta–O"}, {"frequency_cm-1": 771, "symmetry": "A", "relative_intensity": null, "raman_active": true, "kinetic_energy": "O 100%", "motion": "stretches Ta–O"}, {"frequency_cm-1": 861, "symmetry": "B3 (∥ a)", "relative_intensity": 0, "raman_active": true, "kinetic_energy": "O 100%", "motion": "stretches Ta–O"}]}, "ground_state": {"method": "r²SCAN", "program": "our DFT code", "energy_above_hull_meV_per_atom": 0, "magnetic_order_without_4f_moments": "none"}, "notes_on_the_results": {"notes": ["The second strongest line, at 247 cm⁻¹, is 86% as strong as the strongest, so a small error could make them change places.", "The Born charges, as means over directions and each element's atoms, are 4.04 for Sm, 6.76 for Ta and −2.70 for O. A line's dipole needn't follow from the mean Born charges, since their principal values run from −4.71 to −1.47 for O.", "The remaining notes are on the crystal's structure and ground state.", "The ground state's band edges weren't searched for again with spin–orbit coupling, so its gap with that may be too wide."]}, "run_times": {"this_property": ["Our DFT code, r²SCAN DFPT Γ-point phonons, permittivity and Born charges with their ground state (22 atoms, 36 k-points, 144-point k-mesh for the field's response in a reduced basis): 12 min on 16 vCPUs (AMD EPYC)."]}}